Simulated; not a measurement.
{"molecule": "GaMe2(CF3)", "what": "The cross section and rate for the ionisation of dimethyl(trifluoromethyl)gallium by electrons, with its polarisability, in the gas", "formula": "C3H6F3Ga", "ligands": {"Me": "methyl", "CF3": "trifluoromethyl"}, "about": "Each species is calculated as one molecule in vacuum, in its lowest form found. Molecules are chosen to fill series, and some have never been made.", "series": ["The ions of MMe2(CF3), in the gas", "The ions of GaMe2X, in the gas", "The ions of GaMeₙ(CF3), in the gas", "The ions of GaMe₃₋ₙ(CF3)ₙ, in the gas"], "method": {"structure": "The lowest form found of the neutral, a singlet, from starts that the learned potential OrbMol-v2 proposed. It was relaxed in ωB97X-D3(BJ), in PySCF.", "cross_section": "The binary-encounter-Bethe (BEB) model of Kim and Rudd (Phys. Rev. A 50, 3954), a formula with no fitted constant, on the binding and kinetic energies of Hartree–Fock orbitals from PySCF 2.15.1. Those are in def2-TZVP. The level with the largest share (98%) of the orbital that ωB97X-D3(BJ)'s ion lacks is moved to ωB97M-V's vertical ionisation energy, as is any that lies above that, and the others keep Hartree–Fock's energies, which are often too deep. The rates depend strongly on those levels, so they're rougher than the peak. It's the total over all the ions that a collision gives, but leaves out excitation followed by autoionisation. Orbitals of like energies are listed together. Atoms beyond Ne have that basis uncontracted, and SBKJC core potentials, after Huo and Kim (Chem. Phys. Lett. 319, 576). Ionisation from those cores is left out.", "on_G₀W₀'s_levels": "The same sum, on ωB97X-D3(BJ)'s orbitals in that basis, with their binding energies from PySCF's G₀W₀ (density-fitted, by analytic continuation), and with no level moved. Each estimates a band of the photoelectron spectrum, without spin–orbit coupling, though beyond about 20 eV a real band often breaks up into satellites. Levels that DFT puts deeper than 40 eV only keep DFT's energies, and are marked so. A level's make-up is Löwdin's, in the free atoms' orbitals.", "dipole_and_polarisability": "ωB97M-V without its VV10 term, in PySCF, with all electrons in x2c-TZVPPall and diffuse functions. The polarisability is the electronic part alone, from the dipole in small static fields."}, "checks_against_measurements": ["On 13 measured peak cross sections of main-group molecules (etchants, CO2 and halides of Si, Ga, Ge and Sn), BEB on Hartree–Fock's levels is off by a mean of 1.54 Å² (20.6%), and it misses the limits that were set beforehand (20% in values, 50% in their differences, and 85% of those with the right sign). Its mean signed error is -9.8%, and its largest is 3.71 Å². Its differences between related molecules are 38% off, and 10 of the 11 that are clearly not zero have the right sign. On those 13, BEB on G₀W₀'s levels is off by 22.7%, and misses the limits too. On 7 more (alcohols, oxides of nitrogen and C2H2), which are too few to judge, the two are off by 12.5% and 20.6%, or 16.1% and 19.5% with a rough value for SiMe4.", "The rates, and the cross sections away from the peak, aren't checked.", "On 240 measured photoelectron bands up to 20 eV, of 50 small closed-shell molecules with no metal (matched in order), G₀W₀ is off by a mean of 0.24 eV (1.6%) and at most 1.0 eV, which passes the limit of 3% that was set beforehand. On 58 measured first bands of closed shells, many with heavy atoms, G₀W₀ is off by a mean of 0.15 eV (1.3%) and at most 0.5 eV, which passes the limit of 3% that was set beforehand. Radicals' aren't checked.", "On 16 measured polarisabilities (of hydrides, halides, three metallocenes and OsO4), ωB97M-V is off by a mean of 0.31 Å³ (3.6%), which passes the limit of 6% that was set beforehand, as do its trends. It had no case like this one, so this counts as unchecked."], "vertical_ionisation_energy_eV": {"ωB97M-V": 10.37, "PBE0-D3(BJ)": 10.11, "r²SCAN-D4": 9.84, "B2GP-PLYP-D3(BJ)": 10.36, "CCSD(T)": 10.52}, "Hartree–Fock_orbitals_[binding_eV,kinetic_eV,electrons]": [[11.3, 34.0, 2], [11.6, 55.4, 2, "moved to the ionisation energy"], [15.1, 26.2, 6], [15.4, 33.1, 4], [16.9, 93.9, 2], [17.3, 90.5, 4], [18.5, 84.6, 4], [21.2, 64.1, 2], [21.3, 75.4, 4], [25.3, 62.0, 2], [25.5, 46.3, 4], [32.2, 348.1, 10], [43.5, 105.6, 4], [45.9, 92.1, 2], [123.4, 166.8, 6], [179.4, 88.6, 2], [305.4, 435.9, 4], [311.7, 436.5, 2], [715.9, 1013.4, 6]], "BEB_cross_section_Å²": {"12 eV": 0.208, "15 eV": 0.755, "20 eV": 2.88, "30 eV": 6.82, "50 eV": 10.8, "70 eV": 12.2, "100 eV": 12.5, "200 eV": 10.9, "500 eV": 6.97, "1000 eV": 4.42}, "its_peak": {"eV": 94, "Å²": 12.5}, "BEB_rate_coefficient_for_Maxwellian_electrons_m³_per_s": {"kT = 2 eV": {"value": 1.4e-16, "with_the_methods'_highest_and_lowest_ionisation_energies": [1.3e-16, 1.6e-16]}, "kT = 3 eV": {"value": 1.3e-15, "with_the_methods'_highest_and_lowest_ionisation_energies": [1.3e-15, 1.5e-15]}, "kT = 5 eV": {"value": 1.1e-14, "with_the_methods'_highest_and_lowest_ionisation_energies": [1e-14, 1.1e-14]}, "kT = 10 eV": {"value": 6.7e-14, "with_the_methods'_highest_and_lowest_ionisation_energies": [6.6e-14, 6.8e-14]}}, "on_G₀W₀'s_levels": {"G₀W₀_levels_[binding_eV,kinetic_eV,electrons,make-up]": [[10.7, 36.6, 2, "73% C 2p"], [10.7, 63.6, 2, "39% C 2p, 29% F 2p"], [14.3, 29.1, 2, "58% C 2p, 37% H 1s"], [14.4, 35.4, 8, "50% C 2p, 26% H 1s"], [14.6, 94.5, 2, "98% F 2p"], [15.1, 82.5, 4, "85% F 2p"], [16.2, 84.8, 4, "99% F 2p"], [18.7, 58.1, 2, "53% F 2p, 32% C 2p"], [19.2, 77.4, 4, "76% F 2p"], [22.3, 45.9, 2, "49% C 2s, 37% H 1s"], [22.5, 85.1, 2, "52% F 2p, 22% C 2s"], [22.7, 51.0, 2, "46% C 2s, 32% H 1s"], [26.5, 344.7, 10, "97% Ga 3d"], [37.2, 106.1, 4, "84% F 2s"], [39.8, 90.5, 2, "69% F 2s"], [105.5, 165.6, 6, "100% Ga 3p", "DFT's"], [156.3, 87.9, 2, "99% Ga 3s", "DFT's"], [279.5, 435.5, 4, "99% C 1s", "DFT's"], [285.2, 436.0, 2, "100% C 1s", "DFT's"], [674.1, 1012.8, 6, "100% F 1s", "DFT's"]], "BEB_cross_section_Å²": {"12 eV": 0.229, "15 eV": 0.928, "20 eV": 3.58, "30 eV": 8.05, "50 eV": 12.4, "70 eV": 13.8, "100 eV": 14.2, "200 eV": 12.2, "500 eV": 7.85, "1000 eV": 4.98}, "its_peak": {"eV": 92, "Å²": 14.2}, "BEB_rate_coefficient_for_Maxwellian_electrons_m³_per_s": {"kT = 2 eV": 1.6e-16, "kT = 3 eV": 1.6e-15, "kT = 5 eV": 1.3e-14, "kT = 10 eV": 7.9e-14}, "agreement": "Its first level, at 10.65 eV, is 3% above ωB97M-V's vertical ionisation energy without its spin–orbit shift. Its peak is 13% above that on Hartree–Fock's levels, and its rate at kT = 3 eV is 20% above theirs."}, "in_ωB97M-V": {"dipole_moment_D": 3.36, "mean_polarisability_Å³": 10.3}, "atoms_in_ωB97X-D3(BJ)_Å": "Ga 0.000 0.000 0.000; C -1.818 -0.685 -0.195; H -1.874 -1.702 0.228; H -2.077 -0.773 -1.262; H -2.570 -0.057 0.305; C 0.683 1.511 1.032; H -0.103 2.033 1.596; H 1.170 2.233 0.356; H 1.456 1.165 1.737; F 0.998 -2.209 -1.555; C 1.419 -1.013 -1.060; F 2.544 -1.284 -0.337; F 1.834 -0.285 -2.142", "run_times": ["ωB97X-D3(BJ) relaxations of a neutral species, with its vibrations, and its single points in four functionals and with spin–orbit coupling, and its ions at that structure, its Hartree–Fock orbitals and its dipole in small fields, in PySCF (13 atoms): 515 s on 8 vCPUs (AMD EPYC).", "ωB97X-D3(BJ) single points of a neutral and its cation, with the neutral's Hartree–Fock orbitals and G0W0 levels, in PySCF (13 atoms): 137 s on 4 vCPUs (AMD EPYC)."]}